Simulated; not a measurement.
{"material": "amorphous SiO₂/largely crystalline HfO₂ with an oxide layer of 75% Mg and 25% W", "family": "dipole layers between amorphous silica and largely crystalline hafnia", "design": {"dopant": "Mg", "codopant": "W", "share": 25}, "added_cations_1e14_per_cm2": {"Mg": 5.44, "W": 1.81}, "method": "Learned potentials made this structure. NEP89 quenched the two films, and PET-MAD relaxed them, and then, with every mass set to 25 u, melted the middle of the stack at 5000 K, held it at 3200 K for 4.5 ps, cooled it to 1400 K in 9 ps and then to 100 K, and relaxed it. r²SCAN at 500 eV (PAW, Γ point, dipole correction) then relaxed it for up to 12 steps, towards 0.12 eV/Å. Atoms tagged 0 stayed where the potentials put them, and those tagged 2 moved as one body. The undoped stacks' and crystalline oxides' values were calculated beforehand in the DFT code, with the same PAW files. A threshold shift is the vacuum step of a blank, which is the same stack with a layer of HfO₂, less this stack's.", "check_against_measurements": "This method missed its check: for six elements, differences between mean shifts were 0.32 V off, where 0.25 was allowed and predicting no change gives 0.44. That supports a large change's direction, and not its size. The other quantities are unchecked. No measured shift was compared for W.", "limits": "There is no silicon channel, gate metal or fixed charge, and the layer was put at the interface by hand. The potentials have no explicit long-range electrostatics. PET-MAD's energies favour large dipoles more than r²SCAN's do, so it probably exaggerates differences between layers. The slab's free faces can set its gap. The melt's height is fixed by an assumed volume for each oxide, which the added thickness mostly repeats.", "note": "This is one small glass. Its step scatters from glass to glass by 0.6 to 1.2 V, depending on the layer, so only the mean of many is a prediction. A state's shares are as the DFT code divides it among the atoms, and another division would give other shares.", "zero_of_the_shifts": "The blank only adds HfO₂ to HfO₂, which should shift nothing, yet its vacuum step lies 0.26 ± 0.05 V from that of the stack with no layer, for an unknown cause. So the zero of these shifts is unsure by about that much, and those from the blank were mostly more negative than the measured ones. This layer's mean shift is negative from the blank and positive from the stack with no layer, so the calculation doesn't show which way it moves a threshold.", "threshold_shift_of_all_cells_V": {"mean": -0.252, "standard_error": 0.067, "cells": 127, "mean_from_the_stack_with_no_layer": 0.016}, "r2SCAN": {"vacuum_step_hafnia_less_silica_eV": -1.278, "slab_gap_eV": 3.688, "highest_filled_state_shares": {"O": 0.96, "Si": 0.0, "Hf": 0.04, "W": 0.0, "Mg": 0.0}, "lowest_empty_state_shares": {"O": 0.41, "Si": 0.0, "Hf": 0.07, "W": 0.51, "Mg": 0.02}, "threshold_shift_V": -0.726, "largest_force_left_eV_per_angstrom": 0.097, "dopants": {"Mg": {"effective_coordination_number": 4.37, "oxygen_bond_angstrom": 2.023, "share_of_its_oxygens_on_Si": 0.5, "share_of_its_oxygens_on_Hf": 0.4}, "W": {"effective_coordination_number": 5.0, "oxygen_bond_angstrom": 1.853, "share_of_its_oxygens_on_Si": 0.09, "share_of_its_oxygens_on_Hf": 0.73}}, "Si_O_Si_bridges": 43, "oxygens_on_one_Si": 10, "O_O_bonds": 0}, "structure_from_the_learned_potentials": {"cell_angstrom": [10.5, 10.5, 29.0], "elements": "O O Si O Si Si Si O O O O Si O O O O O O O Si O Si O Si O Si Si O O Si O Si O O O O O Si O O Si O Si Si O O Si O O O O Si Si O O O Si O Si O O O O O O O O Si O Si Si O Hf O O Hf O Hf O O Hf O Hf O O O O O Hf Hf O O Hf O O O O Hf O O Hf O O O O O O O Hf Hf O O O O Hf O Hf O Hf Hf O O Hf Hf Hf O O Hf O O Hf O Hf O O O O Hf O Hf O O O O W Mg O O O O Mg O O Mg O Mg Mg O O O W O Mg O", "tags": "01110001101101101001010101101101101111000100010111111011000110001001110122111111122221211221121121211211112212212122222112221121222221112211212111111111111111111111", "positions_angstrom": [[1.367, 3.552, 9.089], [4.227, 6.502, 12.348], [6.919, 4.804, 9.603], [6.021, 5.514, 10.794], [2.68, 0.043, 7.294], [1.785, 3.06, 7.593], [7.221, 2.867, 5.978], [5.406, 2.381, 14.581], [7.083, 1.122, 10.862], [1.906, 1.447, 7.526], [0.619, 8.649, 14.95], [3.86, 8.055, 12.317], [5.672, 4.278, 8.681], [3.111, 0.758, 13.062], [5.009, 8.934, 13.058], [3.459, 10.0, 8.64], [2.822, 2.402, 15.213], [0.466, 3.497, 6.668], [2.461, 7.602, 8.62], [0.119, 7.823, 16.386], [6.526, 1.433, 5.577], [0.981, 8.037, 13.452], [8.234, 2.994, 7.33], [7.685, 10.158, 10.573], [9.153, 5.465, 6.6], [6.666, 9.079, 13.26], [9.96, 2.5, 13.458], [6.089, 9.77, 6.811], [7.191, 9.09, 11.708], [5.862, 3.648, 13.589], [8.081, 5.749, 8.919], [0.239, 9.76, 10.894], [0.811, 5.05, 11.186], [5.876, 3.805, 6.191], [0.246, 8.75, 12.182], [1.346, 0.397, 11.106], [7.204, 7.913, 14.207], [1.91, 4.056, 10.546], [10.291, 7.312, 7.913], [7.688, 7.738, 7.388], [4.943, 3.433, 7.502], [6.968, 2.862, 12.73], [8.811, 6.591, 7.721], [9.366, 3.856, 6.448], [3.839, 0.305, 6.146], [3.725, 8.503, 10.777], [5.399, 0.698, 6.543], [3.358, 4.827, 10.442], [8.95, 5.687, 12.334], [6.496, 4.868, 14.341], [2.563, 8.316, 13.226], [10.46, 5.302, 12.566], [7.778, 2.474, 11.418], [5.242, 8.067, 8.601], [7.723, 3.572, 10.254], [0.726, 6.463, 13.428], [3.756, 8.474, 9.172], [8.5, 3.417, 5.058], [6.584, 8.789, 7.978], [4.654, 3.983, 12.554], [1.298, 6.701, 16.594], [1.533, 9.385, 6.998], [3.312, 3.668, 7.291], [7.314, 9.8, 9.027], [5.183, 6.8, 16.307], [0.505, 9.265, 9.39], [5.182, 1.82, 7.733], [1.917, 1.38, 12.242], [9.282, 2.283, 11.991], [4.563, 5.186, 11.476], [1.046, 8.33, 8.176], [2.138, 2.801, 11.535], [8.464, 9.783, 22.407], [4.966, 0.719, 23.934], [0.74, 1.442, 13.447], [4.794, 0.31, 18.426], [4.703, 4.163, 16.484], [5.13, 5.632, 18.024], [8.59, 9.573, 20.265], [4.985, 9.528, 20.199], [10.254, 2.776, 19.834], [10.211, 5.651, 22.126], [1.46, 4.532, 22.411], [3.214, 0.395, 22.123], [3.212, 5.643, 22.116], [3.565, 9.918, 15.468], [10.214, 0.4, 22.115], [5.506, 9.069, 17.513], [1.658, 5.774, 18.409], [6.714, 7.119, 23.508], [1.462, 0.717, 23.936], [3.347, 6.973, 18.101], [3.942, 8.318, 16.579], [1.459, 3.159, 23.885], [9.125, 7.292, 16.222], [8.429, 6.994, 20.115], [4.959, 3.161, 23.889], [8.479, 5.342, 18.69], [3.212, 3.117, 21.929], [1.652, 7.018, 20.003], [6.535, 2.833, 19.898], [8.461, 5.971, 23.942], [4.971, 4.248, 20.315], [9.841, 3.66, 18.044], [6.985, 6.634, 18.092], [1.345, 4.275, 20.191], [10.212, 8.374, 21.928], [6.713, 8.372, 21.925], [6.822, 8.096, 19.687], [10.214, 7.121, 23.514], [4.963, 5.97, 23.93], [5.11, 6.964, 19.794], [10.214, 3.124, 21.928], [0.298, 8.841, 17.779], [3.214, 7.116, 23.504], [3.213, 8.368, 21.92], [10.214, 1.867, 23.509], [6.715, 0.4, 22.118], [6.714, 1.865, 23.513], [3.181, 3.107, 19.818], [8.511, 4.261, 20.326], [8.464, 0.718, 23.935], [1.463, 9.782, 22.407], [3.213, 1.866, 23.513], [10.305, 8.033, 19.816], [6.707, 4.111, 18.338], [8.462, 8.413, 23.881], [3.383, 8.148, 19.858], [4.962, 8.411, 23.878], [8.465, 3.159, 23.883], [4.962, 4.528, 22.41], [6.714, 5.647, 22.119], [8.463, 4.534, 22.413], [3.357, 1.737, 17.778], [7.886, 9.116, 18.048], [6.646, 0.851, 18.984], [1.465, 8.411, 23.88], [4.964, 9.782, 22.407], [3.125, 9.513, 18.256], [1.447, 0.217, 18.301], [1.465, 5.97, 23.937], [5.566, 1.233, 16.686], [6.708, 3.121, 21.932], [10.222, 6.309, 18.643], [8.346, 0.296, 18.644], [9.926, 2.185, 16.578], [9.255, 10.331, 10.782], [3.212, 4.476, 18.364], [8.321, 1.048, 16.978], [6.676, 10.492, 14.036], [4.676, 0.263, 14.008], [8.403, 1.823, 20.031], [1.362, 9.514, 20.211], [7.688, 6.14, 13.634], [9.07, 2.22, 14.767], [1.948, 0.528, 14.916], [7.267, 1.378, 15.266], [10.103, 0.88, 18.793], [0.94, 0.93, 16.549], [1.618, 1.777, 19.674], [4.24, 2.504, 16.222], [0.109, 3.976, 13.519], [7.207, 7.792, 16.386], [4.728, 1.776, 19.914]]}, "structure_after_r2SCAN": {"cell_angstrom": [10.5, 10.5, 29.0], "elements": "O O Si O Si Si Si O O O O Si O O O O O O O Si O Si O Si O Si Si O O Si O Si O O O O O Si O O Si O Si Si O O Si O O O O Si Si O O O Si O Si O O O O O O O O Si O Si Si O Hf O O Hf O Hf O O Hf O Hf O O O O O Hf Hf O O Hf O O O O Hf O O Hf O O O O O O O Hf Hf O O O O Hf O Hf O Hf Hf O O Hf Hf Hf O O Hf O O Hf O Hf O O O O Hf O Hf O O O O W Mg O O O O Mg O O Mg O Mg Mg O O O W O Mg O", "tags": "01110001101101101001010101101101101111000100010111111011000110001001110122111111122221211221121121211211112212212122222112221121222221112211212111111111111111111111", "positions_angstrom": [[1.367, 3.552, 9.089], [4.219, 6.561, 12.376], [6.873, 4.894, 9.59], [5.961, 5.737, 10.664], [2.68, 0.043, 7.294], [1.785, 3.06, 7.593], [7.221, 2.867, 5.978], [5.29, 2.517, 14.385], [7.085, 1.194, 10.791], [1.906, 1.447, 7.526], [0.549, 8.859, 14.845], [3.877, 8.125, 12.33], [5.672, 4.278, 8.681], [3.099, 0.895, 12.9], [5.036, 9.032, 13.026], [3.459, 10.0, 8.64], [2.772, 2.738, 15.06], [0.466, 3.497, 6.668], [2.461, 7.602, 8.62], [0.14, 8.073, 16.306], [6.526, 1.433, 5.577], [0.996, 8.216, 13.4], [8.234, 2.994, 7.33], [7.704, 10.231, 10.535], [9.153, 5.465, 6.6], [6.688, 9.224, 13.226], [9.98, 2.683, 13.32], [6.089, 9.77, 6.811], [7.225, 9.186, 11.687], [5.849, 3.743, 13.408], [8.081, 5.749, 8.919], [0.268, 9.932, 10.816], [0.747, 5.229, 11.049], [5.876, 3.805, 6.191], [0.348, 8.998, 12.14], [1.322, 0.638, 10.921], [7.265, 8.084, 14.179], [1.877, 4.228, 10.481], [10.291, 7.312, 7.913], [7.688, 7.738, 7.388], [4.943, 3.433, 7.502], [7.012, 2.855, 12.739], [8.811, 6.591, 7.721], [9.366, 3.856, 6.448], [3.839, 0.305, 6.146], [3.717, 8.532, 10.778], [5.399, 0.698, 6.543], [3.297, 5.045, 10.348], [8.908, 5.886, 12.244], [6.443, 4.989, 14.144], [2.606, 8.416, 13.27], [10.421, 5.501, 12.444], [7.775, 2.533, 11.377], [5.242, 8.067, 8.601], [7.64, 3.683, 10.292], [0.698, 6.654, 13.302], [3.756, 8.474, 9.172], [8.5, 3.417, 5.058], [6.584, 8.789, 7.978], [4.72, 4.022, 12.281], [1.377, 7.016, 16.467], [1.533, 9.385, 6.998], [3.312, 3.668, 7.291], [7.314, 9.8, 9.027], [5.193, 7.059, 16.126], [0.505, 9.265, 9.39], [5.182, 1.82, 7.733], [1.912, 1.559, 12.102], [9.309, 2.409, 11.865], [4.534, 5.335, 11.364], [1.046, 8.33, 8.176], [2.148, 3.028, 11.521], [8.558, 10.177, 22.207], [5.06, 1.113, 23.734], [0.75, 1.62, 13.313], [4.882, 0.618, 18.217], [4.758, 4.407, 16.312], [5.183, 5.922, 17.856], [8.694, 9.933, 20.082], [5.075, 9.887, 20.002], [10.316, 3.155, 19.636], [10.305, 6.045, 21.925], [1.553, 4.926, 22.211], [3.308, 0.789, 21.922], [3.306, 6.037, 21.916], [3.61, 10.257, 15.352], [10.308, 0.794, 21.914], [5.551, 9.345, 17.311], [1.747, 6.093, 18.284], [6.807, 7.513, 23.307], [1.555, 1.111, 23.735], [3.434, 7.276, 17.953], [3.971, 8.586, 16.403], [1.553, 3.554, 23.685], [9.158, 7.461, 16.227], [8.496, 7.361, 19.904], [5.052, 3.555, 23.689], [8.559, 5.734, 18.459], [3.305, 3.511, 21.729], [1.745, 7.383, 19.849], [6.623, 3.191, 19.692], [8.554, 6.365, 23.741], [5.065, 4.625, 20.095], [9.936, 4.006, 17.832], [6.997, 6.971, 17.939], [1.437, 4.655, 20.009], [10.306, 8.768, 21.728], [6.806, 8.766, 21.724], [6.866, 8.44, 19.509], [10.307, 7.515, 23.313], [5.057, 6.364, 23.73], [5.171, 7.316, 19.649], [10.308, 3.518, 21.727], [0.322, 9.143, 17.636], [3.307, 7.51, 23.304], [3.307, 8.763, 21.72], [10.308, 2.262, 23.309], [6.808, 0.794, 21.917], [6.808, 2.26, 23.312], [3.261, 3.453, 19.644], [8.61, 4.647, 20.108], [8.558, 1.112, 23.735], [1.556, 10.177, 22.206], [3.307, 2.26, 23.313], [10.386, 8.375, 19.648], [6.81, 4.435, 18.121], [8.556, 8.807, 23.68], [3.463, 8.492, 19.677], [5.056, 8.805, 23.678], [8.559, 3.553, 23.682], [5.056, 4.922, 22.21], [6.808, 6.041, 21.919], [8.557, 4.929, 22.212], [3.371, 1.971, 17.572], [7.933, 9.454, 17.879], [6.724, 1.167, 18.854], [1.559, 8.805, 23.679], [5.058, 10.176, 22.206], [3.187, 9.822, 18.069], [1.537, 0.583, 18.144], [1.559, 6.364, 23.736], [5.641, 1.575, 16.545], [6.802, 3.515, 21.731], [10.333, 6.623, 18.544], [8.424, 0.633, 18.493], [9.972, 2.494, 16.409], [9.268, 10.449, 10.705], [3.276, 4.769, 18.158], [8.379, 1.335, 16.814], [6.682, 10.652, 13.962], [4.692, 0.477, 13.837], [8.482, 2.19, 19.85], [1.447, 9.892, 20.022], [7.662, 6.294, 13.575], [9.086, 2.435, 14.622], [1.986, 0.827, 14.776], [7.286, 1.611, 15.127], [10.182, 1.236, 18.64], [0.961, 1.212, 16.383], [1.692, 2.16, 19.491], [4.226, 2.775, 16.036], [0.102, 4.168, 13.377], [7.25, 8.13, 16.288], [4.799, 2.147, 19.67]]}, "run_times": ["melt and quench of 2 cells with the learned potential PET-MAD, 64 runs (164 atoms): 1,999 to 5,488 s each on 4 vCPUs (AMD EPYC, Intel Xeon).", "r²SCAN relaxation, 128 runs (164 atoms): 104 to 896 s each on 16 vCPUs (AMD EPYC, Intel Xeon).", "HSE06 single point, 4 runs (164 atoms): 408 to 715 s each on 16 vCPUs (AMD EPYC, Intel Xeon)."]}